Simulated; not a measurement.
{"formula": "Ti4Bi2N", "space_group": "I4/mmm", "property": "magnetic moments under pressure", "method": {"name": "r²SCAN, from cells of slightly less and more volume with the shape and atoms relaxed, at 0 K", "program": "dft", "known_error": "In our tests of r²SCAN on three strongly magnetic metals, the net moment's fall with pressure was within 12% of the measured one in two of them, but three times too small in YFe₂, and in 29 crystals whose d ln m/d ln V was 1 or more, another meta-GGA found no magnetic order in half, and typically differed by a factor of two in the rest."}, "notes": ["The values leave out spin–orbit coupling.", "The remaining notes are on the crystal's structure and ground state.", "r²SCAN can give a metal moments that are too large, or that the real one lacks, and can choose the wrong order."], "caution": "Some of these results are doubtful; see the notes after them.", "structure": {"cell": {"a": 4.255, "c": 14.291}, "sites": [["Ti", "4c", 0, 0.5, 0], ["Ti", "4e", 0, 0, 0.1389], ["Bi", "4e", 0, 0, 0.3502], ["N", "2a", 0, 0, 0]], "relaxed_in": "r²SCAN", "starting_structure": "a calculated one from the Alexandria database"}, "values": {"log_moment_slope_with_log_volume": 0.82, "hydrostatic_bulk_modulus_GPa": 91.3}, "ground_state": {"method": "r²SCAN", "program": "dft", "energy_above_hull_meV_per_atom": 68, "magnetic_order": "antiferromagnetic"}, "notes_on_the_results": {"notes": ["With 2% less and more volume (steps of 0.02 in ln V), and the shape and atoms relaxed, in the same magnetic order, the pressure changes by +1.93 and −1.72 GPa, which is a bulk modulus of 91.3 GPa. Each 1% of volume changes a by 0.32% and c by 0.37%.", "The integral of the spin density's size, which is 0.44 μB per atom, changes by −1.72% when squeezed and by +1.55% when stretched, so d ln m/d ln V is 0.82.", "Its elastic constants didn't settle whether the structure is mechanically stable, and these results are for it with its symmetry kept."]}, "run_times": {"this_property": ["r²SCAN relaxation in a fixed cell, 5 runs (14 atoms, 384 k-points, spin-polarised): from 36 s (1 step) to 97 s (4 steps) on 16 vCPUs (Intel Xeon), summing to 5.5 min."]}}